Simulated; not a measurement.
{"formula": "AgScGeS3", "space_group": "Cmcm", "property": "dielectric response", "method": {"name": "r²SCAN perturbation theory, at 0 K", "program": "dft", "known_error": "In our tests against measurements, in r²SCAN, electronic permittivities over 5, in transition metals' compounds, were typically 16% too high (12 crystals)."}, "notes": ["In our tests on crystals that have gaps under 1.5 eV and no Pb or Bi, the electronic permittivity was up to 40% off.", "The indices and the reflectance, at normal incidence, hold well below the gap and above the vibrations, and the polarisability is by Clausius and Mossotti's relation. A single permittivity is a mean over directions, and the single index and the reflectance follow from the mean electronic permittivity. The principal indices are listed lowest first, and the birefringence is their spread.", "Tensors have x along a and y in the plane of a and b, and a Born tensor is that of the atom at its site's listed position, with a row for each direction of the field. An element's sites are numbered in the structure's order.", "The listed frequencies are harmonic, at Γ and transverse, with each degenerate set given once, and a negative one is imaginary. Stability away from Γ wasn't calculated.", "The remaining notes are on the crystal's structure and ground state.", "r²SCAN puts Cu's and Ag's filled d levels too high, so such a compound's gap is typically 0.6 to 1.1 eV too narrow, and can close."], "caution": "Some of these results are doubtful; see the notes after them.", "values": {"static_permittivity": null, "electronic_permittivity": 9.94, "ionic_permittivity": null, "refractive_index": 3.15, "principal_refractive_indices": [3.053, 3.132, 3.267], "birefringence": 0.215, "reflectance_below_the_gap": 0.269, "electronic_polarisability_Å3_per_formula_unit": 22.6, "static_permittivity_tensor": null, "electronic_permittivity_tensor": [[9.32, 0, 0], [0, 9.81, 0], [0, 0, 10.7]], "born_charges_e": [{"site": "Ag", "mean": 0.95, "tensor": [[0.55, 0, 0], [0, 0.78, 0], [0, 0, 1.52]]}, {"site": "Sc", "mean": 3.98, "tensor": [[4.68, 0, 0], [0, 4.24, 1.79], [0, 0.72, 3.03]]}, {"site": "Ge", "mean": 3.16, "tensor": [[2.91, 0, 0], [0, 1.71, 0], [0, 0, 4.86]]}, {"site": "S1", "mean": -2.76, "tensor": [[-3.1, 0, 0], [0, -2.29, 0], [0, 0, -2.89]]}, {"site": "S2", "mean": -2.67, "tensor": [[-2.52, 0, 0], [0, -2.22, 0.15], [0, -0.12, -3.26]]}], "infrared_active_frequencies_cm-1": [-91, 38, 73, 80, 83, 118, 127, 211, 228, 237, 266, 287, 302, 320, 330, 346], "permittivity_that_each_adds": null, "other_optical_frequencies_cm-1": [21, 34, 54, 65, 74, 89, 108, 209, 209, 215, 233, 240, 240, 292, 293, 307, 351], "highest_polar_longitudinal_frequency_cm-1": 370}, "structure": {"cell": {"a": 3.67, "b": 13.746, "c": 10.032}, "sites": [["Ag", "4c", 0, 0.3298, 0.25], ["Sc", "4a", 0, 0, 0], ["Ge", "4c", 0, 0.6663, 0.25], ["S", "4c", 0, 0.0488, 0.25], ["S", "8f", 0, 0.3707, 0.0165]], "relaxed_in": "r²SCAN", "starting_structure": "a calculated one from the Open Quantum Materials Database"}, "ground_state": {"method": "r²SCAN", "program": "dft", "energy_above_hull_meV_per_atom": 94, "magnetic_order": "none"}, "notes_on_the_results": {"notes": ["The least direct gap is only 1.44 eV in r²SCAN, whose gaps are usually too narrow, so the electronic permittivity and the figures that grow with it may be too large. In our tests r²SCAN's ε∞ was 7% above measurement in GaAs, but 29% in Cu₂O, whose band edge has d states.", "The static permittivity is too unsure to count as a result. A vibration at Γ is imaginary, at 91i cm⁻¹, so in r²SCAN the crystal would distort, unless zero-point motion or heat holds it. The ions' response holds only at a minimum. Moving the atoms along the vibration at 91i cm⁻¹ would lower the space group to Cmc2_1. From the electrons and the real vibrations alone, the static permittivity would be 19.7 along a, 14.8 along b and 21.7 along c, with a mean of 18.8. That leaves out a polar vibration that came out imaginary or at zero, so a real crystal's value may be far higher for a field along that vibration's dipole.", "The lowest optical vibration's kinetic energy is 68% Ge, 15% Sc and 10% S, and the highest one's 95% S.", "The structure's symmetry forbids piezoelectricity."]}, "run_times": {"this_property": ["r²SCAN DFPT Γ-point phonons, permittivity and Born charges with their ground state (12 atoms, 120 k-points, further k-points of its own for the field's response): 1.8 min on 16 vCPUs (Intel Xeon)."]}}